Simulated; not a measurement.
{"subject": "Diffusion of one Mg adatom at a close-packed step of Pd(100)", "series": ["Adatoms at a close-packed step of Pd(100), in which the adatom changes", "Mg adatoms at a close-packed step of metals' fcc (100) faces, in which the substrate's metal changes"], "substrate": "The cell has Pd₈₀ and one adatom, in 10.96 × 12.56 Å at 84°, and is 23.5 Å high. It was cut from the fcc crystal (a = 3.875 Å in PBEsol), with close-packed rows along x, and its lowest 40 atoms are held. The slab is the vicinal (9 1 1) face, whose straight steps have no kinks and lie only four or five rows apart. The clean slab was relaxed in each semilocal method, also from one random shake, which found nothing lower by over 0.02 eV. No other reconstruction was tried, whatever the real face does.", "method": {"PBEsol": "Plane-wave PAW in the DFT code, with a cutoff of 420 eV (the middle of a smooth one), 3 × 3 k-points centred on Γ, Gaussian smearing of 0.15 eV extrapolated to zero, and a dipole correction. Sites and saddles were run without spin, unless a test of each found a lower magnetic state. Each site and saddle is converged to 0.03 eV/Å on DFT's own forces, and each saddle's DFT curvature along its path is negative or nearly zero, unless a doubt says otherwise. Forces had an SCF tolerance of 1e-6 eV an atom, which is looser than the default. Each energy had the default, and the program's search for lower electronic states. In a magnetic slab that search keeps the order of the slab's moments.", "r²SCAN+rVV10": "Converged in the same way at its own lattice constant (+0.4%), with a cutoff of 450 eV. Its points began at PBEsol's, and it had no search of its own for other sites or paths.", "RPBE": "Converged in the same way at its own lattice constant (+2.7%), with a cutoff of 420 eV. Its points began at PBEsol's, and it had no search of its own for other sites or paths.", "search": "The learned potential PET-MAD-S v1.6.0 and then PET-OMAD-S v1.0.0, corrected to this case's 24 PBEsol points, proposed the structures. From 20 unlike places it found 4 sites and traced 6 paths between sites, and 1 exchange with one surface atom, of which DFT followed the lowest if it came within about 0.6 eV of the hops. Every energy here is DFT's, but which sites a saddle joins, and the stability of each point in other directions, rest on that corrected potential.", "left_out": "The energies have no zero-point or thermal part, and no spin–orbit coupling. The cell is neutral, and the surface has no defects but those named."}, "known_errors": ["Against 5 measured barriers along steps, r²SCAN+rVV10's median error is 35% (0.27 eV), and against 10 measured Ehrlich–Schwoebel barriers it is 0.15 eV (120% of their mean size), with 0.68 eV the worst. PBEsol's are 39% and 136%, and RPBE's 30% and 98%. Always guessing the median measured value would err by 18% and 0.05 eV (44%), so both miss our marks. It was noticed afterwards that one measured descent probably counts from a trap at the step's brink. Counted so, r²SCAN+rVV10's median error falls to 0.10 eV (85%), which still misses. Real steps have kinks, at which descent can be easier. On flat faces, mostly of metals, r²SCAN+rVV10's barriers have a median error of 26% against 87 measurements, which misses our mark of 20%.", "Against 26 measured adsorption energies of metal atoms, nearly all on metals, r²SCAN+rVV10's median error is 26% (0.53 eV; always guessing the measured median gives 15%), and it binds too strongly in 21. That misses our mark of 10%.", "A harder search from other starts, begun on another potential, was made for 7 random cases of this sort (1 slower one had not ended, and may do worse). It changed none of 27 barriers by over 0.03 eV, and 1 more had a value in only one of the searches. Rearranged structures are only met by chance, and it met one over 0.1 eV below the usual search's lowest in none of those cases.", "In 4 random cases at steps, one more layer with a finer k-mesh and more vacuum changed barriers by a mean of 0.02 eV (4% of their mean size) and at most 0.05 eV, and adsorption energies by a mean of 0.01 eV (1% or less of their mean size) and at most 0.01 eV. It changed one case's Ehrlich–Schwoebel barriers by more, from +0.09 to -0.06 eV by a hop, and from -0.07 to -0.16 by exchange. Wider terraces weren't tried. "], "meanings": "An adsorption energy is from the clean slab and the free atom, and is negative where the atom binds. The terrace's hop runs along the step, between the first and second rows behind the edge's own. A barrier for descending counts from the lowest site at the brink, or from the terrace's if the brink has none. An Ehrlich–Schwoebel barrier is the descent's saddle less that of the terrace's hop. In an exchange the adatom takes the place of an atom of the edge, and pushes it out to the step's foot. Exchange on the terrace and along the foot isn't covered, though on some (100) faces it is the terrace's easier move.", "doubts": ["Some of these results are doubtful; see the notes after them."], "energies_eV": {"barrier for hopping on the terrace": {"PBEsol": 0.639, "r²SCAN+rVV10": 0.662, "RPBE": 0.617}, "barrier for hopping along the step's foot": {"PBEsol": 0.386, "r²SCAN+rVV10": 0.408, "RPBE": 0.379}, "barrier for descending by a hop": {"PBEsol": 0.901, "r²SCAN+rVV10": 0.961, "RPBE": 0.859}, "Ehrlich–Schwoebel barrier, by a hop": {"PBEsol": 0.371, "r²SCAN+rVV10": 0.43, "RPBE": 0.33}, "barrier for descending by exchange": {"PBEsol": 0.798, "r²SCAN+rVV10": 0.78, "RPBE": 0.565}, "Ehrlich–Schwoebel barrier, by exchange": {"PBEsol": 0.268, "r²SCAN+rVV10": 0.249, "RPBE": 0.036}, "energy at the step's foot, from the terrace": {"PBEsol": -0.459, "r²SCAN+rVV10": -0.417, "RPBE": -0.39}, "adsorption energy at the step's foot": {"PBEsol": -3.766, "r²SCAN+rVV10": -3.813, "RPBE": -2.995}}, "agreement_between_methods": ["The barrier for hopping along the step's foot spans 0.029 eV among these 3 methods, or 7% of their mean size.", "The adsorption energy at the step's foot spans 0.818 eV among these 3 methods, or 23% of their mean size.", "Of descent by a hop and descent by exchange, descent by exchange is lower in PBEsol, r²SCAN+rVV10 and RPBE.", "They agree on the sign of each energy that more than one of them gives."], "rates_per_second": {"about": "At 25, 100, 250 and 400 °C, for crossing one copy of that saddle from the site that its barrier counts from, by transition-state theory with no tunnelling or recrossing. Every method takes PBEsol's prefactors, which treat the adatom alone, on a held slab, as a quantum harmonic oscillator. The prefactors haven't been checked against measurements, and an error of 0.1 eV in a barrier changes a rate 49-fold at 25 °C and 5.6-fold at 400 °C.", "hopping on the terrace": {"prefactor": "5.4e12, 5.3e12, 5.3e12, 5.3e12 (from vibrations of 5.6, 5.6 and 7.7 THz at the site, and 5.5 and 8.4 THz across the saddle)", "PBEsol": "8.5e1, 1.2e4, 3.7e6, 8.7e7", "r²SCAN+rVV10": "3.5e1, 6.1e3, 2.2e6, 5.8e7", "RPBE": "2.0e2, 2.5e4, 6.0e6, 1.3e8", "fastest_over_slowest": "5.8, 4.1, 2.7, 2.2"}, "hopping along the step's foot": {"prefactor": "5.3e12, 5.3e12, 5.2e12, 5.2e12 (from vibrations of 4.9, 5.9 and 7.6 THz at the site, and 4.9 and 8.5 THz across the saddle)", "PBEsol": "1.6e6, 3.2e7, 1.0e9, 6.7e9", "r²SCAN+rVV10": "6.7e5, 1.6e7, 6.2e8, 4.6e9", "RPBE": "2.1e6, 4.0e7, 1.2e9, 7.6e9", "fastest_over_slowest": "3.1, 2.5, 1.9, 1.6"}, "descending by a hop": {"prefactor": "6.1e12, 6.0e12, 5.9e12, 5.9e12 (from vibrations of 5.5, 5.6 and 7.7 THz at the site, and 5.0 and 7.9 THz across the saddle)", "PBEsol": "3.6e-3, 4.1e0, 1.2e4, 1.1e6", "r²SCAN+rVV10": "3.5e-4, 6.3e-1, 3.3e3, 3.8e5", "RPBE": "1.8e-2, 1.5e1, 3.2e4, 2.2e6", "fastest_over_slowest": "53, 24, 9.6, 5.8"}, "descending by exchange": {"prefactor": "5.4e12, 5.3e12, 5.3e12, 5.3e12 (assumed to be that for hopping on the terrace, so these rates may be tenfold off or more)", "PBEsol": "1.7e-1, 8.9e1, 1.1e5, 5.6e6", "r²SCAN+rVV10": "3.5e-1, 1.6e2, 1.6e5, 7.6e6", "RPBE": "1.5e3, 1.2e5, 1.9e7, 3.1e8", "fastest_over_slowest": "8.7e3, 1.4e3, 1.8e2, 56"}}, "sites_and_saddles_in_PBEsol": {"terrace site": {"nearest_neighbours_A": "3 Pd at 2.57, 1 Pd at 2.58", "distance_beyond_the_edge's_row_A": -4.03, "height_over_the_edge's_row_A": 1.74, "most_displaced_atom_of_the_slab": "Pd, by 0.06 Å", "adatom's_Bader_charge_e": 1.33, "adatom's_Hirshfeld_moment_muB": 0.0, "change_in_the_work_function_eV": -0.56, "atoms_around_the_adatom_A": "Mg 0.00 0.00 0.00; Pd 1.40 -1.14 -1.83; Pd -1.40 -1.14 -1.83; Pd 1.40 1.62 -1.43; Pd -1.40 1.62 -1.43; Pd 0.00 0.52 -3.49"}, "saddle on the terrace": {"energy_over_the_terrace_site_eV": 0.639, "nearest_neighbours_A": "2 Pd at 2.45", "distance_beyond_the_edge's_row_A": -4.02, "height_over_the_edge's_row_A": 2.01, "most_displaced_atom_of_the_slab": "Pd, by 0.09 Å", "adatom's_Bader_charge_e": 1.19, "adatom's_Hirshfeld_moment_muB": 0.0, "change_in_the_work_function_eV": -0.7, "adatom's_rough_share_of_the_motion_along_the_path": 0.95, "atoms_around_the_adatom_A": "Mg 0.00 0.00 0.00; Pd 0.00 -1.14 -2.17; Pd 0.00 1.71 -1.75; Pd 2.73 1.61 -1.68; Pd -2.73 -1.07 -2.08; Pd -2.73 1.62 -1.69; Pd 2.73 -1.07 -2.08; Pd -1.38 0.56 -3.79; Pd 1.38 0.56 -3.79"}, "site at the brink": {"energy_over_the_terrace_site_eV": 0.109, "nearest_neighbours_A": "2 Pd at 2.57, 2 Pd at 2.59", "distance_beyond_the_edge's_row_A": -1.33, "height_over_the_edge's_row_A": 1.72, "most_displaced_atom_of_the_slab": "Pd, by 0.06 Å", "adatom's_Bader_charge_e": 1.31, "adatom's_Hirshfeld_moment_muB": 0.0, "change_in_the_work_function_eV": -0.6, "atoms_around_the_adatom_A": "Mg 0.00 0.00 0.00; Pd 1.40 -1.11 -1.84; Pd -1.41 -1.11 -1.84; Pd -1.40 1.61 -1.46; Pd 1.40 1.61 -1.47; Pd 0.00 0.58 -3.51"}, "saddle of the descent by a hop": {"energy_over_the_terrace_site_eV": 1.011, "nearest_neighbours_A": "2 Pd at 2.47", "distance_beyond_the_edge's_row_A": 0.65, "height_over_the_edge's_row_A": 1.92, "most_displaced_atom_of_the_slab": "Pd, by 0.05 Å", "adatom's_Bader_charge_e": 1.07, "adatom's_Hirshfeld_moment_muB": 0.0, "change_in_the_work_function_eV": -0.79, "adatom's_rough_share_of_the_motion_along_the_path": 0.98, "atoms_around_the_adatom_A": "Mg 0.00 0.00 0.00; Pd -1.42 -0.34 -1.99; Pd 1.42 -0.34 -1.99; Pd 0.00 1.44 -3.45; Pd -1.37 -3.00 -2.34; Pd 1.37 -3.00 -2.34"}, "saddle of the descent by exchange": {"energy_over_the_terrace_site_eV": 0.908, "nearest_neighbours_A": "1 Pd at 2.43, 1 Pd at 2.46, 1 Pd at 2.56, 1 Pd at 2.80", "distance_beyond_the_edge's_row_A": -0.93, "height_over_the_edge's_row_A": 1.12, "most_displaced_atom_of_the_slab": "Pd, by 1.26 Å, with its neighbours 1 Mg at 2.46, 1 Pd at 2.55, 1 Pd at 2.58, 1 Pd at 2.85 Å", "adatom's_Bader_charge_e": 1.4, "adatom's_Hirshfeld_moment_muB": 0.0, "change_in_the_work_function_eV": -0.34, "adatom's_rough_share_of_the_motion_along_the_path": 0.47, "atoms_around_the_adatom_A": "Mg 0.00 0.00 0.00; Pd -0.83 -1.82 -1.38; Pd -0.81 2.27 -0.50; Pd 2.06 1.21 -0.92; Pd 1.96 -1.55 -1.26; Pd 0.58 0.11 -2.88; Pd -2.06 0.10 -2.91; Pd -3.39 1.15 -0.93; Pd 0.67 2.85 -2.53; Pd -3.52 -1.55 -1.32"}, "site at the step's foot": {"energy_over_the_terrace_site_eV": -0.459, "nearest_neighbours_A": "2 Pd at 2.59, 2 Pd at 2.66, 1 Pd at 2.73", "distance_beyond_the_edge's_row_A": 2.77, "height_over_the_edge's_row_A": -0.03, "most_displaced_atom_of_the_slab": "Pd, by 0.06 Å", "adatom's_Bader_charge_e": 1.4, "adatom's_Hirshfeld_moment_muB": 0.0, "change_in_the_work_function_eV": -0.34, "atoms_around_the_adatom_A": "Mg 0.00 0.00 0.00; Pd -1.41 -0.99 -1.93; Pd 1.41 -0.99 -1.93; Pd -1.38 1.71 -1.50; Pd 1.38 1.71 -1.50; Pd 0.00 -2.71 -0.36; Pd 0.00 0.61 -3.63; Pd -2.75 -2.74 -0.38; Pd 2.75 -2.74 -0.38"}, "saddle along the step's foot": {"energy_over_the_terrace_site_eV": -0.073, "nearest_neighbours_A": "1 Pd at 2.44, 1 Pd at 2.65, 1 Pd at 2.79, 1 Pd at 2.80", "distance_beyond_the_edge's_row_A": 2.49, "height_over_the_edge's_row_A": 0.27, "most_displaced_atom_of_the_slab": "Pd, by 0.19 Å", "adatom's_Bader_charge_e": 1.34, "adatom's_Hirshfeld_moment_muB": 0.0, "change_in_the_work_function_eV": -0.39, "adatom's_rough_share_of_the_motion_along_the_path": 0.97, "atoms_around_the_adatom_A": "Mg 0.00 0.00 0.00; Pd 0.00 -0.70 -2.34; Pd 0.00 2.00 -1.75; Pd 1.36 -2.36 -0.62; Pd -1.37 -2.36 -0.62; Pd 2.74 -0.62 -2.13; Pd -2.74 -0.62 -2.13; Pd 2.72 2.03 -1.78; Pd -2.73 2.03 -1.78"}}, "clean_surface": {"work_function_eV": {"PBEsol": 5.15, "r²SCAN+rVV10": 5.07, "RPBE": 4.82}, "largest_Hirshfeld_moment_of_an_atom_muB": {"PBEsol": 0.0, "r²SCAN+rVV10": 0.48, "RPBE": 0.33}}, "free_atom": {"moment_muB": {"PBEsol": 0.0, "r²SCAN+rVV10": 0.0, "RPBE": 0.0}}, "notes_on_the_results": {"doubts": ["The clean slab is magnetic in r²SCAN+rVV10 (up to 0.48 μB on an atom) and RPBE (up to 0.33 μB on an atom), but not in PBEsol. That magnetism may be an error of the functional, which its values then carry."]}, "run_times": ["r²SCAN+rVV10 relaxation of a bulk metal in the DFT code (1 atoms): 9 s on 8 vCPUs (AMD EPYC).", "r²SCAN+rVV10 relaxation of a clean slab (80 atoms): 90 s on one H100.", "PBEsol relaxation of a bulk metal in the DFT code (1 atoms): 7 s on 8 vCPUs (AMD EPYC).", "PBEsol relaxation of a clean slab, 2 runs (80 atoms): 15 to 28 s each on one H100.", "search for sites and paths on the learned potential PET-MAD-S v1.6.0 (81 atoms): 256 s on 8 vCPUs (Intel Xeon).", "PBEsol single points that steer the search in the DFT code, 3 runs (81 atoms): 19 to 20 s each on one H100.", "search for sites and paths on the learned potential PET-OMAD-S v1.0.0, corrected to the DFT points so far, 2 runs (81 atoms): 164 to 260 s each on 8 vCPUs (Intel Xeon).", "PBEsol points that settle a minimum, and its search for lower states, in the DFT code, 3 runs (81 atoms): 32 to 34 s each on one H100.", "PBEsol points that settle a saddle, and its search for lower states, in the DFT code, 4 runs (81 atoms): 32 to 49 s each on one H100.", "PBEsol single point of a clean slab, with the search for lower states, in the DFT code (80 atoms): 31 s on one H100.", "PBEsol states of a free atom in the DFT code (1 atoms): 6 s on 8 vCPUs (AMD EPYC).", "PBEsol single points for the adatom's vibrations in the DFT code, 6 runs (81 atoms): 21 to 30 s each on one H100.", "r²SCAN+rVV10 single point of a clean slab, with the search for lower states, in the DFT code (80 atoms): 29 s on one H100.", "r²SCAN+rVV10 states of a free atom in the DFT code (1 atoms): 36 s on 8 vCPUs (AMD EPYC).", "r²SCAN+rVV10 points that settle a minimum, and its search for lower states, in the DFT code, 3 runs (81 atoms): 38 to 44 s each on one H100.", "r²SCAN+rVV10 points that settle a saddle, and its search for lower states, in the DFT code, 4 runs (81 atoms): 43 to 84 s each on one H100.", "RPBE relaxation of a bulk metal in the DFT code (1 atoms): 12 s on 8 vCPUs (AMD EPYC).", "RPBE relaxation of a clean slab, 2 runs (80 atoms): 16 to 27 s each on one H100.", "RPBE single point of a clean slab, with the search for lower states, in the DFT code (80 atoms): 23 s on one H100.", "RPBE states of a free atom in the DFT code (1 atoms): 7 s on 8 vCPUs (AMD EPYC).", "RPBE points that settle a minimum, and its search for lower states, in the DFT code, 3 runs (81 atoms): 32 to 39 s each on one H100.", "RPBE points that settle a saddle, and its search for lower states, in the DFT code, 4 runs (81 atoms): 34 to 52 s each on one H100."]}